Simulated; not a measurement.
{"formula": "Ag2MgGeO4", "space_group": "I-4", "property": "large polarons", "method": {"name": "r²SCAN, by Fröhlich's model and Feynman's solution of it, from the band masses, the Born charges and the vibrations at Γ", "program": "dft", "known_error": "In our tests on six simple semiconductors and halides, the electrons' coupling lay within 20% of the value that follows from measurements in five (listed by Devreese, arXiv:cond-mat/0004497) and was half of it in CuCl (whose measured phonon we took from memory), and holes, edges of d or f bands and compounds of Pb, Bi or Po weren't tested."}, "notes": ["Masses are in electron masses, at the polar phonons' energy from each band edge, and α is the Fröhlich coupling. The model leaves out short-range forces, which can trap a carrier whatever its α.", "Here k is in the reciprocal vectors of the cell that is given.", "The remaining notes are on the crystal's structure and ground state.", "r²SCAN puts Cu's and Ag's filled d levels too high, so such a compound's gap is typically 0.8 to 1.5 eV too narrow, and can close."], "caution": "Some of these results are doubtful; see the notes after them.", "structure": {"cell": {"a": 5.054, "c": 8.599}, "sites": [["Ag", "2a", 0, 0, 0], ["Ag", "2c", 0, 0.5, 0.25], ["Mg", "2b", 0, 0, 0.5], ["Ge", "2d", 0, 0.5, 0.75], ["O", "8g", 0.1624, 0.2665, 0.6324]], "relaxed_in": "r²SCAN", "starting_structure": "a calculated one from the Alexandria database"}, "values": {"electron_frohlich_coupling": 1.52, "electron_polaron_binding_meV": 63, "electron_polaron_mass_m_e": 0.42, "hole_frohlich_coupling": 5.87, "hole_polaron_binding_meV": null, "hole_polaron_mass_m_e": null, "mean_longitudinal_polar_phonon_meV": 41}, "ground_state": {"method": "r²SCAN", "program": "dft", "energy_above_hull_meV_per_atom": 42, "magnetic_order": "none"}, "notes_on_the_results": {"notes": ["ε∞ is 4.13 and ε₀ is 9.71, and 1/ε∞ − 1/ε₀, as a mean over directions, is 0.138. The longitudinal polar modes that screen most lie between 10 and 97 meV. One mean stands for them only roughly.", "Electrons, at Γ: the conductivity mass is 0.31, and α uses ⟨√m⟩² = 0.31. Summed over the polar modes, α is 1.52, and with a mean phonon of 41 meV the length √(ħ/2mω) is 17.4 Å. The polaron is bound by 63.3 meV, and its mass is 0.42.", "Holes, at a point near k = (0.48, 0.02, 0): the conductivity mass is 3.3, and α uses ⟨√m⟩² = 4.0. Summed over the polar modes, α is 5.87, and with a mean phonon of 39 meV the length √(ħ/2mω) is 4.9 Å. The polaron is bound by 255 meV, and its mass is 39. With the band's anisotropy, the coupling adds to the polaron's mass, to first order, as α = 7.92 would in a round band. By direction and band, the masses run from about 1.4 to 34 or more, so one mass stands for them only roughly. The polaron's binding and mass count as no value, since so strongly coupled a carrier may well trap itself and hop, which a large polaron's model doesn't describe.", "Each band within 0.12 eV of an edge is calculated out to 0.4 Å⁻¹ from it, and interpolated smoothly between the calculated directions. The conductivity mass is from the carriers' mean squared speed in those bands, by Boltzmann's weights. Their kT is set to two fifths of the phonons' energy, so that a parabolic band's current would be carried at that energy.", "For the coupling and the range of masses, a band is taken as a parabola in each direction, which understates α and the polaron's mass where it flattens further out. Where it doesn't reach the phonons' energy, the parabola is fitted where it comes nearest to that, and is rough. In the coupling, a split-off band counts by its Boltzmann factor at 300 K, or is left out if it's over 0.04 eV away and flat in some direction. A polaron's mass is the conductivity mass times the factor that Feynman's whole solution gives for the ellipsoid that best fits its band.", "With so narrow a calculated gap, ε∞ and a light band's mass can be far off, and the polarons' values with them."]}, "run_times": {"this_property": ["r²SCAN DFPT Γ-point phonons, permittivity and Born charges with their ground state (8 atoms, 6×6×6 k-mesh, further k-points of its own for the field's response): 1.9 min on 4 vCPUs (AMD EPYC 9R45).", "r²SCAN single point with band energies, 2 runs (8 atoms, 6×6×6 k-mesh): 14 s (bands at 49 k-points) and 27 s (bands at 197 k-points) on 4 vCPUs (AMD EPYC).", "Together these used 10 vCPU-minutes."]}}